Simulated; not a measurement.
{"material": "amorphous Zr₅₈Pb₃₇Ba₅ oxide", "nominal_atomic_percent": {"Ba": 1.94, "O": 61.24, "Pb": 14.34, "Zr": 22.48}, "how_its_cells_were_made": "The learned potential PET-MAD-S 1.6 cooled 6 melts of about 98 atoms (starting temperature 3900 to 4400 K) at 85 to 97 K/ps, with its pressure corrected to DFT's, to 45% of their starting temperature, and then to 300 K in a few ps. VASP, in r²SCAN+rVV10 without spin, then relaxed each glass's atoms and volume at 0 K. Springs kept the hot anions from pairing. So fast a quench leaves more disorder than a real glass has, and the composition may really crystallise or unmix.", "cell": "Number 5 of 6. One cell's values scatter about the glass's.", "atoms_in_the_cell": {"Ba": 2, "O": 60, "Pb": 14, "Zr": 22}, "structure": {"method": "A learned potential's quench, last relaxed in r²SCAN+rVV10 by our DFT code.", "cubic_cell_side_angstrom": 11.837, "positions_angstrom": {"Ba": [[9.33, 7.79, 0.85], [5.01, 6.93, 0.04]], "O": [[0.62, 7.15, 9.52], [7.11, 4.68, 8.97], [1.43, 9.85, 2.93], [8.71, 2.62, 8.06], [4.55, 4.42, 0.28], [11.38, 11.78, 3.27], [4.67, 11.07, 10.52], [5.86, 4.56, 5.59], [1.55, 7.37, 3.89], [1.75, 4.85, 9.19], [5.1, 3.31, 7.89], [5.85, 1.13, 4.27], [5.74, 1.91, 1.46], [11.29, 1.82, 5.85], [6.04, 10.07, 7.16], [4.25, 7.92, 2.6], [7.39, 0.16, 0.49], [1.74, 7.83, 7.27], [1.75, 9.9, 5.49], [6.94, 8.26, 1.51], [7.46, 10.46, 3.63], [9.5, 4.48, 9.96], [1.69, 10.11, 9.93], [10.59, 6.03, 8.12], [8.58, 0.98, 2.83], [11.11, 7.6, 5.79], [5.28, 10.8, 1.89], [2.25, 6.7, 0.66], [4.54, 5.66, 9.38], [9.77, 10.85, 1.42], [0.78, 11.67, 7.67], [11.37, 5.93, 11.6], [7.23, 6.58, 6.98], [1.4, 0.84, 10.17], [6.74, 0.47, 9.46], [3.71, 1.23, 0.04], [6.59, 1.22, 6.73], [10.73, 10.3, 5.44], [3.69, 0.33, 6.46], [8.71, 2.38, 11.3], [3.11, 7.85, 10.12], [10.25, 0.47, 8.59], [10.96, 9.58, 8.38], [11.43, 9.75, 11.26], [7.61, 5.81, 11.79], [10.54, 9.17, 3.12], [2.62, 9.49, 0.49], [6.42, 7.89, 4.62], [3.81, 3.58, 3.23], [11.65, 3.21, 10.75], [11.43, 3.23, 8.33], [0.33, 8.26, 1.22], [1.23, 11.81, 0.87], [8.98, 0.22, 5.48], [10.71, 0.67, 11.06], [3.9, 6.22, 6.98], [10.96, 2.08, 1.5], [1.87, 3.2, 0.96], [6.09, 2.71, 10.47], [4.6, 10.25, 4.52]], "Pb": [[10.22, 3.86, 6.67], [7.89, 2.06, 5.03], [3.44, 7.81, 5.31], [0.22, 1.95, 3.56], [0.71, 5.28, 1.5], [8.51, 6.5, 8.97], [3.79, 3.65, 10.05], [7.68, 8.82, 6.17], [1.58, 1.95, 8.06], [6.41, 10.15, 9.39], [7.34, 5.87, 4.71], [2.61, 10.28, 7.58], [4.24, 2.99, 5.25], [2.68, 11.37, 4.07]], "Zr": [[0.65, 1.84, 0.12], [5.92, 9.09, 2.9], [5.76, 0.89, 11.36], [10.08, 2.28, 9.69], [2.78, 11.23, 11.31], [10.72, 0.07, 6.64], [5.57, 5.28, 7.58], [0.17, 8.87, 4.55], [11.6, 7.83, 7.69], [11.61, 5.11, 9.81], [1.29, 8.28, 11.11], [9.53, 10.95, 3.72], [11.77, 10.3, 1.52], [5.41, 11.56, 5.88], [2.32, 8.11, 2.16], [11.64, 11.07, 9.69], [3.94, 2.98, 1.41], [6.76, 2.23, 8.42], [9.33, 0.92, 0.86], [6.55, 0.32, 2.5], [2.71, 6.57, 8.7], [7.68, 4.15, 10.88]]}}, "density": {"method": "The volume that VASP's r²SCAN+rVV10 gave after the learned potential's quench.", "known_error": "It was 4% from the measured density (root mean square) in 45 oxide glasses and dense films.", "g_per_cm3": 6.15}, "thermal_conductivity": {"method": "Calculated by the harmonic theory of Allen and Feldman, in r²SCAN+rVV10 without spin, by our plane-wave PAW DFT code. That relaxed the cell's atoms again at its volume, to 0.003 eV/Å, and found its force constants by perturbation theory, at 500 eV and Γ. They were interpolated to 4×4×4 wavevectors, with the long-ranged forces of the Born charges. A mode's diffusivity sums its couplings to the others by the heat flux, and we gave that sum's delta function a Gaussian's standard deviation of 0.97 meV, which is four spacings of the lower half of the modes. The modes have Bose–Einstein statistics, and the structure is frozen at every temperature. Anharmonicity, the long free paths of sound waves, any electrons' heat and a film's interfaces are left out.", "known_error": "It usually reads low, and it failed its check on films. For about 55 bulk oxide glasses at room temperature, it gave a median 0.8 of the measured value, and 0.65 to 1.1 for eight in ten. About a quarter of those were measured as diffusivities, which we multiplied by our own heat capacities. For 19 oxide and nitride films the median was 0.8 too, but that range was 0.5 to 1.6, and it predicted the changes between one laboratory's films no better than assuming none. In–Zn and In–Ga–Zn oxides read 0.45 to 0.75, and no oxide of Hf or Zr could be checked. Other temperatures are nearly unchecked, and the cold values can be much lower still, as Si₃N₄'s was at 100 K.", "cautions": ["Some of these results are doubtful; see the notes after them."], "at_300_k_w_per_m_k": 0.565, "along_x_y_and_z_at_300_k_w_per_m_k": [0.541, 0.522, 0.633], "by_temperature_w_per_m_k": {"100 K": 0.28, "150 K": 0.388, "200 K": 0.468, "250 K": 0.525, "300 K": 0.565, "400 K": 0.614, "500 K": 0.64, "600 K": 0.656}, "notes_on_the_results": {"cautions": ["In this cell, some interpolated modes away from Γ are imaginary, and are left out."]}}, "dielectric_response": {"method": "Perturbation theory in r²SCAN+rVV10 by our DFT code, on a shifted 2×2×2 mesh, with the ions' part from the harmonic modes at Γ. One soft mode can dominate that part in a cell.", "known_error": "These weren't themselves checked against measurements. In 356 oxide cells both constants were a median 2% above those of a method in VASP, whose static constant erred by about 25% against measured oxides. That one was 1.6 to 1.8 times too high for five of nine films with much La or Zr, and only 0.4 to 0.6 of the four highest measured constants, those of Nb₂O₅, SrTa₂O₆, LaLuO₃ and a bismuth borate.", "electronic_dielectric_constant": 4.38, "static_dielectric_constant": 19.4, "mean_born_charges_e": {"Ba": 2.99, "O": -2.52, "Pb": 2.79, "Zr": 4.82}}, "run_times": ["r²SCAN+rVV10 relaxation, perturbation theory with a field and Allen–Feldman sums in our DFT code (98 atoms): 706 s on 16 vCPUs (AMD EPYC)."]}